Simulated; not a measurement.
{"formula": "BiTiNbO6", "space_group": "P1", "property": "spin–orbit splittings at the band edges", "method": {"name": "r²SCAN with spin–orbit coupling", "program": "dft", "known_error": "In our tests on 11 semiconductors with no atom heavier than tellurium, r²SCAN's split-off energies were typically 5% under the measured ones (in Carrier and Wei, arXiv:cond-mat/0403409), while its gaps are usually too narrow, and its spin splittings have had only one test against measurement (Sakano et al., arXiv:1205.3005)."}, "notes": ["The bands, and so the gap, were made self-consistent with spin–orbit coupling, with no atom moved.", "Coordinates of k are in the reciprocal axes of the conventional cell.", "The remaining notes are on the crystal's structure and ground state.", "With spin–orbit coupling a gap in r²SCAN is usually too narrow, so it needn't be nearer the real one than the gap without."], "structure": {"cell": {"a": 5.286, "b": 6.944, "c": 7.569, "alpha": 67.96, "beta": 69.97, "gamma": 81.75}, "sites": [["Bi", "1a", 0, 0, 0], ["Bi", "1a", 0.4645, 0.9902, 0.5027], ["Ti", "1a", 0.0103, 0.3565, 0.2367], ["Ti", "1a", 0.5243, 0.3655, 0.7208], ["Nb", "1a", 0.4336, 0.5996, 0.2819], ["Nb", "1a", 0.9295, 0.5887, 0.7968], ["O", "1a", 0.0111, 0.849, 0.7804], ["O", "1a", 0.1565, 0.6586, 0.1667], ["O", "1a", 0.1975, 0.3765, 0.9472], ["O", "1a", 0.2458, 0.5778, 0.5661], ["O", "1a", 0.2853, 0.2934, 0.3489], ["O", "1a", 0.4188, 0.1124, 0.739], ["O", "1a", 0.5664, 0.8641, 0.188], ["O", "1a", 0.6477, 0.6586, 0.6898], ["O", "1a", 0.7082, 0.4281, 0.4384], ["O", "1a", 0.7355, 0.5167, 0.0835], ["O", "1a", 0.7966, 0.2865, 0.8293], ["O", "1a", 0.8782, 0.0978, 0.3176]], "relaxed_in": "r²SCAN", "starting_structure": "a calculated one from the Materials Project"}, "values": {"r²SCAN_gap_without_the_coupling_eV": 2.87, "r²SCAN_gap_with_the_coupling_eV": 2.63, "valence_top_at": "near k = (0.15, 0.29, 0.46)", "conduction_bottom_at": "near k = (0.49, 0.01, 0.5)", "valence_spin_splitting_meV": 9, "conduction_spin_splitting_meV": 4, "conduction_spin_splitting_coefficient_α_eV_Å": 0.12}, "ground_state": {"method": "r²SCAN", "program": "dft", "energy_above_hull_meV_per_atom": 10, "magnetic_order": "none"}, "notes_on_the_results": {"notes": ["Without the coupling, neither edge is a threefold level that lies clear of the other bands, so no split-off energy is given.", "Spins at the valence edge: the band's two branches lie 9.3 meV apart. The edge is a valley away from the k-points at which time reversal makes them meet, so it has no linear coefficient. Of such points the band comes nearest to the edge at the zone-boundary point k = (0, 0.5, 0), 1.4 meV lower, near which its branches part by 2αk, with α of 0.05 eV Å roughly along [1 2 −1], under 0.05 roughly along [3 −1 0], and next to nothing at right angles to both.", "Spins at the conduction edge: the band's two branches lie 3.6 meV apart. The edge lies 0.017 Å⁻¹ from the zone-boundary point k = (0.5, 0, 0.5), where time reversal makes them meet, and under 1 meV lower than the band there. Near that point they part by 2αk, with a linear coefficient α of 0.12 eV Å roughly along [3 −1 −1], 0.08 roughly along [0 1 −1], and next to nothing at right angles to both. The spins keep mostly to one axis, roughly along [3 −2 1]. Their component along it makes up 95% of their squared length, with each direction of k weighted by its splitting squared. But the spin–orbit field that splits the branches keeps less to one axis than the spins do, since they follow it more fully along some axes than along others. The field's share, which is the largest α² over the sum of α² along α's three principal axes, is 67%, and counts as the overall share. Rashba's pattern makes up 39% of the spins' squared length, with the same weights.", "The remaining notes are on the crystal's structure and ground state.", "Without spin–orbit coupling, a wide gap in r²SCAN of an oxide of Bi is typically within about 10% of the measured edge of absorption."]}, "run_times": {"this_property": ["r²SCAN+SOC single point with band energies (18 atoms, 45 k-points, with a search for the band edges over many further k-points): 70 s on 16 vCPUs (AMD EPYC)."]}}